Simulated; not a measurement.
{"formula": "Tl2NiFeF6", "space_group": "I4/mmm", "property": "relaxed structure and formation energy", "method": {"name": "r²SCAN+U (U = 2.4 eV on Ni and 2.5 eV on Fe)", "program": "our DFT code", "known_error": "On oxides and halides with a U in our tests, it missed measured formation enthalpies by 0.03 eV per atom and volumes by 1% on average. Its competing phases and elements may have used any of our builds. Put on one zero, their energies agreed within 0.13 meV per atom in nine of ten, but about one magnetic run in fifty ended in another state."}, "notes": ["A learned potential took the relaxation's first steps, and DFT finished it. No distortion of lower symmetry was looked for, except any that an order of spins or orbitals brings, so the crystal may be unstable against one.", "The values with spin–orbit coupling rest on a further run, with no atom moved and the spins started along c. All the others leave it out. In our tests on six compounds, our DFT code and VASP differed by 0.01 eV per atom on average in the coupling's effect on the formation energy.", "The hull is built from a list of measured and predicted phases of these elements, in the same method. Most of those were relaxed by a learned potential and then loosely by DFT, which in a few left the potential's cell as it was.", "The energies of the metals with a U, and of O₂, F₂ and Cl₂, each have a shift that is fitted to measured formation enthalpies.", "In our tests on fluorides of Cr and Co, the method favoured the metal's higher valence by about 0.2 eV per metal atom, which bears on the energy above the hull.", "A label such as F1 counts that element's sites, in the structure's order.", "The formation energy is relative to hcp Tl, Ni's fitted energy, Fe's fitted energy and F₂'s fitted energy.", "Our list of phases has no other structure of this formula, so none was compared.", "In our tests on five chlorides and bromides, the gap in r²SCAN with a U was up to 1.5 eV too narrow. We have tested no fluoride, whose gap may be several eV too narrow.", "r²SCAN+U can choose the wrong magnetic order, or give one to a crystal that really has none."], "caution": "Some of these results are doubtful; see the notes after them.", "values": {"formation_energy_eV_per_atom": -2.251, "energy_above_hull_meV_per_atom": 0, "band_gap_eV": 2.38, "gap_is_direct": false, "least_direct_gap_eV": 2.75, "density_g_per_cm3": 7.48, "volume_Å3_per_atom": 14.14, "magnetic_order": "ferrimagnetic", "kind_of_order_is_decided_in_this_method": true, "net_moment_μB_per_formula_unit": 2.0, "formation_energy_with_spin_orbit_eV_per_atom": -2.211, "band_gap_with_spin_orbit_eV": 2.31, "dimensions_of_bonding": 3, "is_polar": false, "nearest_neighbours_Å": {"Fe–F": 2.02, "Ni–F": 2.03, "Tl–F": 2.91}, "neighbours": {"Tl": "12 F (8 at 2.91 and 4 at 2.95 Å) [TlF₁₂ cuboctahedron]", "Ni": "6 F (4 at 2.03 and 2 at 2.05 Å) [NiF₆ octahedron]", "Fe": "6 F (2 at 2.02 and 4 at 2.14 Å) [FeF₆ octahedron]", "F1": "1 Fe at 2.02 Å, 1 Ni at 2.05 Å (Fe–F–Ni 180°) and 4 Tl at 2.95 Å", "F2": "1 Ni at 2.03 Å, 1 Fe at 2.14 Å (Ni–F–Fe 180°) and 4 Tl at 2.91 Å"}, "shortest_distances_of_other_pairs_Å": {"Tl–Ni": 3.58, "Tl–Fe": 3.58}, "lowest_mixture_of_other_formulas": [{"formula": "TlFeF3", "space_group": "Cmmm", "share_of_atoms": 0.5, "formation_energy_eV_per_atom": -2.315, "structure_is_from": "the Materials Project"}, {"formula": "TlNiF3", "space_group": "Pm-3m", "share_of_atoms": 0.5, "formation_energy_eV_per_atom": -2.176, "structure_is_from": "the Materials Project"}], "energy_above_that_mixture_meV_per_atom": -5}, "structure": {"cell": {"a": 5.896, "c": 8.134}, "sites": [["Tl", "4d", 0, 0.5, 0.25], ["Ni", "2a", 0, 0, 0], ["Fe", "2b", 0, 0, 0.5], ["F", "4e", 0, 0, 0.2521], ["F", "8h", 0.2431, 0.2431, 0]], "relaxed_in": "r²SCAN+U (U = 2.4 eV on Ni and 2.5 eV on Fe)", "before_relaxation": {"source": "a calculated one from the Alexandria database", "space_group": "I4/mmm", "cell": {"a": 5.985, "c": 8.268}, "sites": [["Tl", "4d", 0, 0.5, 0.25], ["Ni", "2a", 0, 0, 0], ["Fe", "2b", 0, 0, 0.5], ["F", "4e", 0, 0, 0.2514], ["F", "8h", 0.2431, 0.2431, 0]]}}, "notes_on_the_results": {"notes": ["Through its 12 F, Tl shares faces with 6 Tl, 4 Ni and 4 Fe, and corners with 12 Tl. Through its 6 F, Ni shares faces with 8 Tl, and corners with 6 Fe. Through its 6 F, Fe shares faces with 8 Tl, and corners with 6 Ni.", "Occupations of the d shells' natural orbitals, out of 1 for each spin, with U = 2.5 eV on Fe and 2.4 eV on Ni: Ni, majority 1.00 × 5 and minority 1.00 × 3, 0.11, 0.10; Fe, majority 1.00 × 3, 0.99 × 2 and minority 0.99, 0.09, 0.06, 0.03 × 2.", "The electrons with a U may settle in several states, and this is the lowest that a search found in this cell.", "The band gap runs from the top of the valence bands at the zone-boundary point k = (0.5, 0.5, 0) in the minority spin to the bottom of the conduction bands at the zone-boundary point k = (0.5, 0.5, 0) in the other. The least direct gap within one spin lies at the zone-boundary point k = (0, 0, 1). Here k is in the reciprocal axes of the conventional cell."]}, "run_times": {"relaxation_and_ground_state": ["The learned potential PET-OMat, first guess at the structure, which DFT may not use (10 atoms): 9 s on 4 vCPUs (AMD EPYC).", "Our DFT code, r²SCAN+U single point, 14 runs: from 4 s (10 atoms, 75 k-points, spin-polarised) to 10 s (20 atoms, 32 k-points, spin-polarised, light settings) on 4 vCPUs (AMD EPYC), summing to 77 s.", "Our DFT code, r²SCAN+U search for the lowest filling of the orbitals, 2 runs (10 atoms, 16 k-points, spin-polarised, light settings): 4 to 11 s each on 4 vCPUs (AMD EPYC).", "Our DFT code, r²SCAN+U relaxation (10 atoms, 75 k-points, spin-polarised, 7 steps): 9 s on 4 vCPUs (AMD EPYC).", "Our DFT code, r²SCAN+U relaxation, 2 runs (10 atoms, 7×7×7 k-mesh, spin-polarised): 7 s (5 steps) and 9 s (2 steps) on 16 vCPUs.", "Our DFT code, r²SCAN+U single point with band energies (10 atoms, 7×7×7 k-mesh, bands at 61 k-points, spin-polarised): 11 s on 16 vCPUs (Intel Xeon).", "Our DFT code, r²SCAN+U single point with band energies, 3 runs (10 atoms, spin-polarised): from 6 s (75 k-points, bands at 12 k-points) to 11 s (7×7×7 k-mesh, bands at 25 k-points) on 4 vCPUs (AMD EPYC), summing to 27 s.", "Our DFT code, r²SCAN+U+SOC single point with band energies (10 atoms, 75 k-points, bands at 12 k-points): 11 s on 4 vCPUs (AMD EPYC).", "Together these used 17 vCPU-minutes."]}}